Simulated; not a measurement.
{"formula": "Ti2Pd2AlSb", "space_group": "I-42d", "property": "point defect", "of": {"defect": "N on Sb's site"}, "method": {"name": "HSE06 supercell at one k-point, with the atoms held where r²SCAN left them after a search in PBEsol, and corrected for its size", "program": "VASP 6.6.1, with our DFT code for the band gap and the permittivities, and pydefect 0.10.1 for the correction"}, "notes": ["Charges from +2 to −4 were calculated, in a supercell of 60 atoms whose images lie 11.4 Å apart. There, at one mean-value k-point, away from Γ, VASP relaxed 33 defect structures with PBEsol, and then, with r²SCAN, the best at each charge that the defect held. A relaxation stops, often at its first step in the second functional, once it is predicted to gain under 4 meV more in the first or 8 meV in the second, and that gain is counted. One that runs out of steps may have up to 50 meV left. The size correction (after Kumagai and Oba) uses a static permittivity of 27 to 28 by axis.", "The remaining notes are on the crystal's structure and ground state.", "In an intermetallic compound, boride, carbide or silicide of a transition metal, the gap in r²SCAN can be too wide as well as too narrow."], "caution": "Some of these results are doubtful; see the notes after them.", "structure": {"cell": {"a": 6.075, "c": 12.145}, "sites": [["Ti", "8c", 0, 0, 0.2448], ["Pd", "8d", 0.2383, 0.25, 0.125], ["Al", "4a", 0, 0, 0], ["Sb", "4b", 0, 0, 0.5]], "relaxed_in": "r²SCAN", "starting_structure": "a calculated one from the Open Quantum Materials Database"}, "values": {"host_band_gap_eV": 0.86, "stable_charges": null, "transition_levels": [{"charges": "0/-1", "above_valence_band_eV": null, "below_conduction_band_eV": null}, {"charges": "-1/-3", "above_valence_band_eV": null, "below_conduction_band_eV": null}]}, "ground_state": {"method": "r²SCAN", "program": "our DFT code", "energy_above_hull_meV_per_atom": 59, "magnetic_order": "none"}, "notes_on_the_results": {"notes": ["VASP then ran HSE06 on five of the defect's structures and on the perfect cell, with the atoms held. Those are the states that were stable in r²SCAN or might become so, and the hybrid hasn't tested any other charge. The valence-band top is the perfect cell's highest level, moved by r²SCAN's step from its k-point to the true top, and the gap of 0.9 eV is HSE06's by our DFT code. These values leave out spin–orbit coupling, which narrows the ground state's gap by 0.03 eV.", "A carrier is widely spread in the hybrid. In so small a cell its exchange with itself and the size correction then make its level too deep, so that isn't settled.", "A charge of +2 isn't counted, since its last carriers are probably the band's own, which only so small a cell holds near the defect.", "As the Fermi level rises through the gap, the defect's charge seems to go from +2 to 0, then −1, then −3. (+2/0) isn't settled, and came out 0.18 eV above the valence-band top and 0.68 eV below the conduction-band bottom. It takes more than one electron at once, and there the charge +1 lies at most 0.18 eV higher (which is what a free hole adds to the charge of 0), so the size of any negative U isn't known. (0/−1) isn't settled, and came out 0.55 eV above the valence-band top and 0.32 eV below the conduction-band bottom. (−1/−3) isn't settled: at a charge of −2, a further hole may well be held like the one before it, but this method can't show by how much. Whatever that state's energy, the charges −1 and −3 cross 0.84 eV above the valence-band top and 0.03 eV below the conduction-band bottom. The charge of −1 may not be stable at all, since the state at a charge of −2 may lie lower.", "Counting from the valence-band top, the study from r²SCAN's energies, in the same gap, has (0/−1) at 0.62 eV.", "At a charge of 0, it has 2 Ti at 1.93 Å, 1 Pd at 2.02 Å and 1 Al at 2.03 Å, where Sb had 4 Pd at 2.67 Å and 6 Ti at 3.04 to 3.10 Å (of which 4 Ti are now 3.78 to 4.96 Å away and 3 Pd are now 3.45 to 4.67 Å away), and lies 2.3 Å off the site. At a charge of −1, with one unpaired electron and 56% of the atoms' spin on three Ti, it has 2 Ti at 1.92 Å, 1 Pd at 2.02 Å and 1 Al at 2.02 Å, where Sb had 4 Pd at 2.67 Å and 6 Ti at 3.04 to 3.10 Å (of which 4 Ti are now 3.78 to 4.93 Å away and 3 Pd are now 3.46 to 4.70 Å away), and lies 2.3 Å off the site. At a charge of +2, it has 2 Ti at 1.94 Å, 1 Al at 2.02 Å and 1 Pd at 2.03 Å, where Sb had 4 Pd at 2.67 Å and 6 Ti at 3.04 to 3.10 Å (of which 4 Ti are now 3.76 to 5.01 Å away and 3 Pd are now 3.46 to 4.76 Å away), and lies 2.3 Å off the site. At a charge of −3, with one unpaired electron and 73% of the atoms' spin on seven Ti, it has 3 Ti at 1.87 to 2.04 Å and 1 Pd at 2.20 Å, where Sb had 4 Pd at 2.67 Å and 6 Ti at 3.04 to 3.10 Å (of which 3 Ti are now 3.76 to 4.39 Å away and 3 Pd are now 3.05 to 4.07 Å away), and lies 1.6 Å off the site, and one Ti atom has moved 1.1 Å towards the defect's site.", "At a charge of +2 a carrier has a wide orbital, which in so small a cell gains up to 0.12 eV too much by exchange with itself, so it may be bound that much less.", "That near the valence-band top, and at so high a charge, (+2/0) may not lie in the gap at all, given the error of the correction for the cell's size.", "At a charge of 0, −1 and +2 it has moved so far that it is really an interstitial beside a vacancy. An electron that might trap itself beside it wasn't sought. Only the nearest neighbours are listed, so longer bonds may be left out."], "on_the_method": {"known_error": "This sort of defect wasn't checked systematically, but donors' levels deeper than 0.1 eV were 0.3 eV from measured ones on average, and anion vacancies' 0.5 eV."}}, "run_times": {"this_property": ["Our DFT code, r²SCAN single point (12 atoms, 75 k-points): 6 s on 4 vCPUs (AMD EPYC).", "Our DFT code, HSE06 single point with band energies (12 atoms, 75 k-points, bands at 2 k-points): 3.9 min on 16 vCPUs (Intel Xeon).", "Our DFT code, r²SCAN single point with band energies (12 atoms, 75 k-points, bands at 4 k-points): 15 s on 4 vCPUs (Intel Xeon).", "Our DFT code, r²SCAN DFPT Γ-point phonons, permittivity and Born charges with their ground state (12 atoms, 200 k-points, further k-points of its own for the field's response): 2.5 min on 16 vCPUs (Intel Xeon).", "pydefect, finite-size charge corrections, 43 runs: 1 to 3 s each on 4 vCPUs, summing to 98 s.", "Its runs, timed or not, include those on the perfect crystal, and the semilocal search for the defect's structures."]}}